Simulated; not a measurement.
{"formula": "KSrIrH6", "space_group": "F-43m", "property": "electric field gradients and quadrupole couplings", "method": {"name": "r²SCAN", "program": "dft", "known_error": "In our tests on 74 crystals, 83 quadrupole couplings of various elements lay typically 10% from the measured ones, and within 25% four times in five, though small ones can be far off."}, "notes": ["The gradients are for atoms at rest. Vzz is the tensor's principal value of largest size. A coupling is the size of eQVzz/h, for the isotope's tabulated quadrupole moment Q (Stone, IAEA, INDC(NDS)-0833, 2021).", "Spin–orbit coupling is left out, which can move the gradients at and beside Ir. In our tests it moved some heavy elements' by next to nothing, and Bi's in Bi₂Se₃ by over half.", "Our tests had no ²H.", "The remaining notes are on the crystal's structure and ground state.", "The gap in r²SCAN is typically 20 to 30% too narrow, by our tests.", "With spin–orbit coupling a gap in r²SCAN is usually too narrow, so it needn't be nearer the real one than the gap without."], "structure": {"cell": {"a": 7.741}, "sites": [["K", "4a", 0, 0, 0], ["Sr", "4b", 0.5, 0.5, 0.5], ["Ir", "4c", 0.25, 0.25, 0.25], ["H", "24g", 0.0336, 0.25, 0.25]], "relaxed_in": "r²SCAN", "starting_structure": "a calculated one, made by putting other elements into a structure from the Materials Project or the Crystallography Open Database and relaxing it with the learned potential PET-OMat"}, "values": {"sites": {"K": {"Vzz_1e21_V_per_m2": 0.0}, "Sr": {"Vzz_1e21_V_per_m2": 0.0}, "Ir": {"Vzz_1e21_V_per_m2": 0.0}, "H": {"Vzz_1e21_V_per_m2": 1.16, "asymmetry": 0.07, "Vzz_axis": "along ⟨100⟩ (towards a neighbouring Ir)", "isotope": "2H", "quadrupole_coupling_size_MHz": 0.08, "highest_NQR_line_MHz": 0.062}}}, "ground_state": {"method": "r²SCAN", "program": "dft", "energy_above_hull_meV_per_atom": 0, "magnetic_order": "none"}, "notes_on_the_results": {"notes": ["Among the atoms of H, Vzz lies along 3 different directions."]}, "run_times": {"this_property": ["r²SCAN single point with electric field gradients (9 atoms, 7×7×7 k-mesh): 7 s on 4 vCPUs (Intel Xeon)."]}}